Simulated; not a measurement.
{"material": "amorphous Co₆₅Cr₂₃Hf₁₂", "family": "amorphous magnetic alloys rich in chromium", "design": {"base": "Co", "second": "Cr", "second_percent": 23, "third": "Hf", "third_percent": 12, "fourth": null, "fourth_percent": 0}, "nominal_atomic_percent": {"Co": 65.0, "Cr": 23.0, "Hf": 12.0}, "method": "One cell of this glass, which learned potentials quenched from the melt and DFT then relaxed. One cell's values scatter about the glass's. So fast a quench leaves more disorder than a real glass has, and the composition may really crystallise or unmix. VASP then calculated the cells in r²SCAN at one k-point, with collinear spin from a ferromagnetic start. A cell counts as relaxed if no force is over 0.15 eV/Å. A learned potential proposes how the ions follow a strain, and directions in which it slides are pinned. That can leave one cell's modulus a fifth too high. The moduli are Voigt's averages, an upper bound. Neighbours are counted within the mean of their solid-angle shells, and their means are over the atoms. The mean bond length averages each kind of bond's median. The formation energy is from the elements' crystals and molecules, whose runs had their own cutoff and k-meshes, with no correction.", "check_against_measurements": {"summary": "No magnetisation of this sort of alloy was compared with measurement. The spins were held collinear, and each calculation started from a ferromagnet. No other arrangement was tried, so this may not be even the calculation's own lowest state. A real alloy of this sort may be non-collinear, a spin glass or not ferromagnetic at all, so its magnetisation may be far lower, and its density and stiffness may differ with that. Two iron alloys with only 5% Cr came out 0.31 and 0.35 T above their measured magnetisations, and two glasses with Cr and Mo about a quarter too soft.", "properties": {}}, "caution": "Some of these results are doubtful; see the notes after them.", "atoms_in_the_cell": {"Co": 66, "Cr": 23, "Hf": 12}, "density_g_per_cm3": 9.425, "mean_coordination": 12.475, "mean_bond_length_angstrom": 2.617, "formation_energy_ev_per_atom": 0.117, "bulk_modulus_gpa": 159.104, "shear_modulus_gpa": 47.639, "failures": ["The run was lost."], "structure_from_the_learned_potential": {"cubic_cell_side_angstrom": 10.757, "positions_angstrom": {"Co": [[9.593, 8.342, 10.554], [2.728, 1.07, 4.069], [4.71, 6.547, 1.251], [5.04, 7.399, 9.502], [10.461, 3.369, 4.738], [9.414, 1.3, 5.776], [0.478, 1.053, 10.398], [3.377, 10.307, 2.235], [1.215, 3.784, 7.195], [3.995, 0.715, 6.12], [10.622, 1.46, 8.035], [0.231, 6.182, 7.416], [9.492, 10.075, 4.303], [10.415, 10.15, 6.736], [1.455, 0.886, 1.812], [6.421, 3.315, 10.505], [2.38, 7.857, 5.166], [1.373, 7.077, 3.135], [1.333, 8.447, 7.204], [0.316, 1.026, 3.863], [8.973, 5.328, 5.074], [3.692, 1.81, 1.887], [6.051, 8.248, 7.375], [6.948, 5.909, 10.165], [8.506, 2.378, 9.213], [4.7, 4.719, 5.659], [2.001, 0.051, 7.717], [4.439, 2.19, 10.471], [0.506, 9.845, 9.201], [7.289, 0.005, 2.442], [0.836, 7.462, 9.334], [10.296, 2.364, 1.404], [10.539, 5.501, 3.189], [6.393, 4.733, 3.988], [2.079, 3.147, 0.512], [4.235, 0.449, 8.611], [7.004, 4.472, 6.334], [9.77, 8.19, 8.02], [3.739, 5.61, 3.531], [9.912, 7.994, 2.463], [6.656, 5.206, 1.64], [5.46, 9.285, 2.767], [3.13, 2.921, 5.917], [4.186, 3.151, 3.854], [8.88, 6.183, 1.136], [5.772, 9.23, 5.226], [1.185, 9.51, 3.349], [8.038, 1.588, 0.674], [7.574, 8.001, 9.219], [8.766, 4.074, 2.658], [6.44, 1.108, 9.466], [3.334, 4.708, 7.597], [7.483, 10.096, 0.051], [3.429, 7.923, 2.695], [6.168, 0.042, 7.138], [8.569, 4.025, 0.215], [1.118, 1.711, 5.988], [4.298, 8.896, 0.518], [1.676, 10.183, 5.513], [5.074, 0.683, 3.692], [5.659, 7.08, 3.514], [2.848, 0.345, 10.618], [2.874, 6.976, 10.508], [7.441, 4.381, 8.61], [4.301, 4.097, 1.695], [10.647, 3.289, 9.721]], "Cr": [[5.733, 9.598, 9.333], [3.87, 9.198, 7.018], [1.38, 5.14, 9.428], [8.032, 9.276, 6.317], [9.521, 5.927, 9.494], [3.682, 9.576, 4.409], [5.606, 5.953, 7.63], [2.375, 5.569, 1.478], [3.004, 9.023, 9.095], [7.697, 8.72, 3.82], [7.235, 0.514, 4.78], [4.447, 7.038, 5.793], [0.434, 6.641, 0.794], [7.029, 6.91, 5.514], [5.397, 0.221, 0.924], [7.615, 1.821, 7.058], [2.967, 6.88, 8.017], [8.119, 6.525, 3.316], [8.052, 3.063, 4.752], [0.059, 4.579, 0.902], [8.926, 1.644, 3.308], [5.907, 2.372, 5.293], [8.236, 6.533, 7.345]], "Hf": [[5.261, 2.877, 7.847], [6.973, 7.988, 1.116], [2.329, 2.35, 8.814], [8.737, 10.54, 8.81], [1.628, 3.303, 3.058], [1.58, 9.003, 0.809], [10.221, 7.731, 5.199], [9.709, 10.393, 1.537], [6.415, 2.586, 2.373], [1.685, 5.406, 5.358], [9.557, 3.894, 7.208], [4.264, 4.854, 10.001]]}}, "structure_relaxed_by_dft": {"cubic_cell_side_angstrom": 10.839, "positions_angstrom": {"Co": [[9.636, 8.298, 10.715], [2.767, 1.06, 4.111], [4.836, 6.584, 1.185], [5.186, 7.477, 9.735], [10.728, 3.529, 4.929], [9.77, 1.374, 5.742], [0.495, 1.113, 10.316], [3.296, 10.345, 2.211], [1.228, 4.306, 6.719], [3.756, 0.858, 6.274], [10.479, 1.36, 8.135], [0.346, 6.33, 7.412], [9.735, 10.19, 4.351], [10.437, 10.255, 6.838], [1.341, 0.846, 1.787], [6.338, 3.256, 10.76], [2.092, 7.98, 5.363], [1.288, 7.403, 3.088], [1.296, 8.652, 7.369], [0.402, 1.085, 3.92], [9.137, 5.31, 5.2], [3.539, 1.832, 1.873], [6.069, 8.368, 7.475], [6.93, 5.821, 10.257], [8.723, 2.282, 9.62], [4.957, 4.696, 5.587], [1.9, 0.178, 7.883], [4.254, 2.347, 10.367], [0.459, 9.916, 9.333], [7.213, 10.803, 2.563], [0.888, 7.597, 9.461], [10.233, 2.21, 1.171], [10.743, 5.579, 3.181], [6.801, 4.835, 4.172], [2.026, 3.06, 0.351], [4.151, 0.662, 8.724], [7.206, 4.392, 6.543], [9.868, 8.264, 8.199], [4.583, 5.388, 3.24], [9.989, 8.043, 2.43], [6.708, 5.214, 1.747], [5.46, 9.297, 2.647], [3.146, 3.008, 5.79], [3.956, 3.235, 3.713], [9.026, 6.112, 1.243], [5.807, 9.397, 5.224], [1.133, 9.678, 3.427], [7.869, 1.491, 0.802], [7.584, 7.944, 9.281], [8.96, 4.108, 2.773], [6.546, 1.267, 9.4], [3.402, 4.826, 7.317], [7.291, 10.16, 0.205], [3.464, 7.683, 2.795], [5.907, 0.092, 7.126], [8.506, 3.949, 0.431], [1.195, 1.803, 6.15], [4.343, 8.987, 0.603], [1.615, 10.339, 5.636], [5.057, 0.607, 3.606], [5.932, 7.196, 3.462], [2.748, 0.491, 10.665], [2.878, 7.147, 10.714], [7.426, 4.096, 8.803], [4.454, 3.923, 1.427], [10.719, 3.379, 9.76]], "Cr": [[5.656, 9.771, 9.355], [3.849, 9.37, 7.067], [1.531, 5.187, 9.57], [8.095, 9.326, 6.559], [9.624, 5.825, 9.674], [3.619, 9.529, 4.396], [5.734, 5.938, 7.813], [2.463, 5.416, 1.649], [3.081, 9.176, 9.287], [7.859, 8.75, 3.864], [7.433, 0.436, 4.98], [4.424, 7.182, 5.589], [0.493, 6.662, 0.811], [7.017, 6.94, 5.648], [5.287, 0.536, 0.739], [7.821, 1.734, 7.23], [3.019, 6.937, 8.03], [8.331, 6.527, 3.393], [8.217, 3.014, 4.945], [0.005, 4.53, 0.88], [9.013, 1.653, 3.274], [5.765, 2.304, 5.309], [8.43, 6.498, 7.415]], "Hf": [[5.255, 2.927, 7.842], [7.211, 7.934, 1.151], [2.17, 2.619, 8.576], [8.719, 10.469, 9.087], [1.38, 3.207, 2.911], [1.494, 9.157, 0.813], [10.256, 7.779, 5.294], [9.653, 10.393, 1.57], [6.449, 2.667, 2.585], [2.275, 5.537, 4.72], [9.731, 3.805, 7.436], [4.26, 4.975, 9.968]]}}, "notes_on_the_results": {"known_limit": "This method's moduli of metallic glasses are probably too high for r²SCAN, because DFT's stresses are taken along the ions' moves that a learned potential proposes. "}, "run_times": ["melt and quench on the learned potential PET-OMat-S 1.0 (with VASP's single points, to correct its pressure), 4 runs (99 to 101 atoms): 5,826 to 9,080 s each on 16 vCPUs (AMD EPYC, Intel Xeon).", "r²SCAN relaxation in VASP, 4 runs (99 to 101 atoms): 6,085 to 19,343 s each on 16 vCPUs (AMD EPYC, Intel Xeon).", "r²SCAN elastic constants in VASP, with no result: 2,919 s on 16 vCPUs (Intel Xeon).", "r²SCAN elastic constants in VASP (101 atoms): 10,397 s on 16 vCPUs (Intel Xeon).", "a step, with no result as it stopped with an error, 4 runs: 639 to 1,375 s each on 16 vCPUs (AMD EPYC, Intel Xeon)."]}